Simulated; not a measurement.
{"formula": "ZnO", "space_group": "P6_3mc", "property": "dielectric response", "method": {"name": "r²SCAN perturbation theory, at 0 K", "program": "dft", "known_error": "In our tests against measurements, in r²SCAN, electronic permittivities of main-group and closed-shell compounds were typically 4% too high (65 crystals), and static ones under 20 were 4% off (85, mostly measured at room temperature)."}, "notes": ["In our tests on crystals that have gaps under 1.5 eV and no Pb or Bi, the electronic permittivity was up to 40% off.", "The indices and the reflectance, at normal incidence, hold well below the gap and above the vibrations, and the polarisability is by Clausius and Mossotti's relation. A single permittivity is a mean over directions, and the single index and the reflectance follow from the mean electronic permittivity. The principal indices are listed lowest first, and the birefringence is their spread.", "Tensors have x along a and y in the plane of a and b, and a Born tensor is that of the atom at its site's listed position, with a row for each direction of the field.", "The listed frequencies are harmonic, at Γ and transverse, with each degenerate set given once. Stability away from Γ wasn't calculated.", "The static permittivity is for a cell that keeps its shape, so it leaves out any part from a piezoelectric strain.", "The remaining notes are on the crystal's structure and ground state.", "The gap of an oxide of Zn, Cd, In or tetravalent Sn in r²SCAN is often half the real one."], "structure": {"cell": {"a": 3.236, "c": 5.21}, "sites": [["Zn", "2b", "1/3", "2/3", 0], ["O", "2b", "1/3", "2/3", 0.3798]], "relaxed_in": "r²SCAN", "starting_structure": "a measured one from the Crystallography Open Database"}, "values": {"static_permittivity": 9.11, "electronic_permittivity": 4.37, "ionic_permittivity": 4.74, "refractive_index": 2.09, "principal_refractive_indices": [2.086, 2.086, 2.1], "birefringence": 0.014, "reflectance_below_the_gap": 0.125, "electronic_polarisability_Å3_per_formula_unit": 2.98, "static_permittivity_tensor": [[8.82, 0, 0], [0, 8.82, 0], [0, 0, 9.69]], "electronic_permittivity_tensor": [[4.35, 0, 0], [0, 4.35, 0], [0, 0, 4.41]], "born_charges_e": [{"site": "Zn", "mean": 2.11, "tensor": [[2.09, 0, 0], [0, 2.09, 0], [0, 0, 2.14]]}, {"site": "O", "mean": -2.11, "tensor": [[-2.09, 0, 0], [0, -2.09, 0], [0, 0, -2.14]]}], "infrared_active_frequencies_cm-1": [375, 398], "permittivity_that_each_adds": [1.76, 2.98], "other_optical_frequencies_cm-1": [92, 259, 430, 543], "highest_polar_longitudinal_frequency_cm-1": 567}, "measured": ["The measured highest zone-centre phonon that isn't an LO mode is 552 cm⁻¹, the silent B1 mode, at 10 K, by inelastic neutron scattering, on a single crystal (Serrano et al., Physical Review B, 2010).", "The measured static permittivity is 8.49, along c, by spectroscopic ellipsometry (quoted by Galdámez-Martinez et al., Nanomaterials, 2020).", "The measured static permittivity is 7.4, in the basal plane, by spectroscopic ellipsometry (quoted by Galdámez-Martinez et al., Nanomaterials, 2020).", "The measured electronic permittivity is 3.72, along c, by spectroscopic ellipsometry (quoted by Galdámez-Martinez et al., Nanomaterials, 2020).", "The measured electronic permittivity is 3.68, in the basal plane, by spectroscopic ellipsometry (quoted by Galdámez-Martinez et al., Nanomaterials, 2020).", "The measured refractive index is 1.933, for light of 2,000 nm polarised along c, by minimum deviation in a prism, on a single crystal (Bond, Journal of Applied Physics, 1965).", "The measured refractive index is 1.92, for light of 2,000 nm polarised in the basal plane, by minimum deviation in a prism, on a single crystal (Bond, Journal of Applied Physics, 1965).", "A measured frequency includes anharmonicity, which a harmonic one leaves out, and a mode that the measurement doesn't see can lie higher.", "A static permittivity can change greatly with temperature where a phonon is soft.", "An index that is measured with visible or near-infrared light lies above its long-wavelength limit, and the more so the nearer the light is to the gap.", "Measured: electronic permittivity 3.73 (wurtzite, 300 K, square of refractive index).", "Measured: electronic permittivity 3.7 (optical frequencies).", "Measured: electronic permittivity 3.7 (wurtzite, 298 K).", "Measured: highest zone-centre phonon 551.7 cm⁻¹ (single crystal, 10 K, inelastic neutron scattering).", "Measured: refractive index 2.02 (hexagonal, anisotropic).", "Measured: refractive index 2.013 (zincite, at 589 nm).", "Measured: refractive index 2 (wurtzite, 300 K).", "Measured: size of the birefringence 0.016 (zincite, at 589 nm, natural crystal, 99.63% ZnO).", "Measured: size of the birefringence 0.016 (zincite, at 589 nm, uniaxial positive).", "Measured: static permittivity 9.26.", "Measured: static permittivity 9 (300 K, bulk).", "Measured: zone-centre LO phonon 584 cm⁻¹ (wurtzite, E1, Raman).", "Measured: zone-centre LO phonon 574 cm⁻¹ (wurtzite, A1, bulk sample, Raman spectroscopy).", "Measured: zone-centre LO phonon 574 cm⁻¹ (wurtzite, A1, bulk, Raman)."], "ground_state": {"method": "r²SCAN", "program": "dft", "energy_above_hull_meV_per_atom": 0, "magnetic_order": "none"}, "notes_on_the_results": {"notes": ["Of the 4.74 that the ions add to the mean permittivity, 2.98 comes from the vibration at 398 cm⁻¹ (kinetic energy 80% O and 20% Zn) and 1.76 from that at 375 cm⁻¹ (80% O and 20% Zn). The polar vibrations' mean frequency, weighted by what each adds and taken over inverse squares, is 389 cm⁻¹.", "The lowest optical vibration's kinetic energy is 86% Zn and 14% O, and the highest one's 99% O."]}, "run_times": {"this_property": ["r²SCAN DFPT Γ-point phonons, permittivity and Born charges with their ground state (4 atoms, 600 k-points, 1,568-point k-mesh for the field's response in a reduced basis): 2.0 min on 4 vCPUs (Intel Xeon)."]}}